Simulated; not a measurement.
{"material": "amorphous Al₀.₇Ga₀.₃O₁.₅ on GaN", "family": "amorphous insulators on GaN and silicon carbide", "design": {"channel": "GaN", "host": "Al", "guest": "Ga", "share": 0.3, "nitrogen": 0}, "what": "one periodic stack of amorphous Al₀.₇Ga₀.₃O₁.₅ and GaN(0001), with two interfaces", "formula": "Al35Ga135H18N120O84", "method": "Quenched from the melt with the learned potential PET-MAD, and partly relaxed in r²SCAN with the channel's inner planes held. The barriers use this stack's line-up, HSE06 edges for the channel, and dielectric-dependent PBE0 edges for the vibrating glass. The channel is two mirrored halves, whose backs are capped with hydrogen and face each other across a gap.", "check_against_measurements": {"summary": "Barriers for holes were compared with 18 photoemission values from three groups, mostly of simple oxides on GaN. A change of insulator within one group's values was 0.63 eV off, against 1.03 eV for predicting no change, but among the metal oxides alone it was hardly better than predicting no change. Barriers for electrons failed the same check (1.6 eV off, no better than no change), and oxynitrides, the interface's own dipole and the other properties are unchecked.", "properties": {"barrier for holes": {"bar": "missed, with an error in a change of 0.63 eV, where 0.5 was allowed and predicting no change gives 1.03", "least_change_taken_as_resolved": "0.65 eV"}}, "failed": {"barrier for electrons": "an error in a change of 1.63 eV, against a bar of 0.50 and 1.60 for predicting no change"}}, "known_limit": "Against 12 measured cases on GaN and SiC, ten of this method's conduction edges were within about 0.8 eV, as often high as low. MgO's was about 3 eV too low, and that of an oxide of Al and Ti 1.5 eV too high. So a change in the barrier for electrons between insulators was no better than predicting none.", "caveats": ["By our own rule, a cell is partly crystallised if its cations' strongest Bragg peak is over half a perfect crystal's. Glassy ones have 0.15 to 0.4 of it, and some lie between.", "The hybrid's gaps of these glasses can miss those of real films by about 2 eV either way. Silica's is 9.9 eV against a measured 8.9 (Afanas'ev and Stesmans, 2000), and MgO's barriers on GaN are 2.3 eV for holes and 0.1 for electrons, against a measured 1.2 and 2.8 (Supardan and colleagues, 2019)."], "against_photoemission": "This very pair wasn't compared. In the check's Al₂O₃ on GaN, the insulator's conduction edge over the channel's valence edge is 0.13 eV above the median of 3 series of measurements (whose values span 0.8 eV), and the barrier for holes is within 0.1 eV of the median of 2 series of measurements (whose values span 0.8 eV). This design may miss by another amount.", "quench_ps": 13.8, "partly_crystallised": false, "strongest_bragg_peak_of_the_cations": 0.196, "barriers_ev": {"electrons": 1.696, "holes": 1.359}, "r2scan_gap_at_one_k_point_ev": 2.066, "largest_force_left_ev_angstrom": 0.111, "structure_from_learned_potential": {"lattice_angstrom": [[9.567, 5.524, 0.0], [-9.567, 5.524, 0.0], [0.0, 0.0, 45.803]], "sites_fractional": [["Ga", 0.9994, 0.4966, 0.6122], ["Ga", 0.1837, 0.8404, 0.6117], ["Ga", 0.0073, 0.998, 0.6102], ["Ga", 0.1649, 0.3244, 0.6133], ["Ga", 0.3292, 0.6609, 0.6135], ["Ga", 0.3404, 0.1699, 0.6109], ["Ga", 0.5017, 0.4994, 0.6126], ["Ga", 0.6803, 0.8321, 0.6108], ["Ga", 0.4955, 0.9932, 0.6186], ["Ga", 0.6749, 0.327, 0.6088], ["Ga", 0.838, 0.6586, 0.6104], ["Ga", 0.8342, 0.1598, 0.6131], ["N", 0.1682, 0.6645, 0.5986], ["N", 0.3453, 0.0092, 0.597], ["N", 0.1719, 0.1649, 0.5973], ["N", 0.3326, 0.4951, 0.5996], ["N", 0.5033, 0.8286, 0.6023], ["N", 0.509, 0.3375, 0.599], ["N", 0.67, 0.6612, 0.5984], ["N", 0.8409, 0.998, 0.5968], ["N", 0.6648, 0.1537, 0.5984], ["N", 0.8379, 0.4975, 0.5963], ["N", 0.0067, 0.8275, 0.5983], ["N", 0.0008, 0.3304, 0.5993], ["Ga", 0.1666, 0.6662, 0.556], ["Ga", 0.3358, 0.0016, 0.5554], ["Ga", 0.1674, 0.1668, 0.5553], ["Ga", 0.3327, 0.4992, 0.5564], ["Ga", 0.5001, 0.834, 0.5574], ["Ga", 0.501, 0.334, 0.5557], ["Ga", 0.6668, 0.6657, 0.5555], ["Ga", 0.8345, 0.0006, 0.555], ["Ga", 0.6657, 0.163, 0.5563], ["Ga", 0.8344, 0.4999, 0.5546], ["Ga", 0.0014, 0.8326, 0.5556], ["Ga", 0.9997, 0.3326, 0.5564], ["N", 0.0, 0.5, 0.5419], ["N", 0.1667, 0.8333, 0.5419], ["N", 0.0, 0.0, 0.5419], ["N", 0.1667, 0.3333, 0.5419], ["N", 0.3333, 0.6667, 0.5419], ["N", 0.3333, 0.1667, 0.5419], ["N", 0.5, 0.5, 0.5419], ["N", 0.6667, 0.8333, 0.5419], ["N", 0.5, 0.0, 0.5419], ["N", 0.6667, 0.3333, 0.5419], ["N", 0.8333, 0.6667, 0.5419], ["N", 0.8333, 0.1667, 0.5419], ["Ga", 0.0, 0.5, 0.4992], ["Ga", 0.1667, 0.8333, 0.4992], ["Ga", 0.0, 0.0, 0.4992], ["Ga", 0.1667, 0.3333, 0.4992], ["Ga", 0.3333, 0.6667, 0.4992], ["Ga", 0.3333, 0.1667, 0.4992], ["Ga", 0.5, 0.5, 0.4992], ["Ga", 0.6667, 0.8333, 0.4992], ["Ga", 0.5, 0.0, 0.4992], ["Ga", 0.6667, 0.3333, 0.4992], ["Ga", 0.8333, 0.6667, 0.4992], ["Ga", 0.8333, 0.1667, 0.4992], ["N", 0.1667, 0.6667, 0.4852], ["N", 0.3333, 1.0, 0.4852], ["N", 0.1667, 0.1667, 0.4852], ["N", 0.3333, 0.5, 0.4852], ["N", 0.5, 0.8333, 0.4852], ["N", 0.5, 0.3333, 0.4852], ["N", 0.6667, 0.6667, 0.4852], ["N", 0.8333, 1.0, 0.4852], ["N", 0.6667, 0.1667, 0.4852], ["N", 0.8333, 0.5, 0.4852], ["N", 0.0, 0.8333, 0.4852], ["N", 1.0, 0.3333, 0.4852], ["Ga", 0.1667, 0.6667, 0.4425], ["Ga", 0.3333, 1.0, 0.4425], ["Ga", 0.1667, 0.1667, 0.4425], ["Ga", 0.3333, 0.5, 0.4425], ["Ga", 0.5, 0.8333, 0.4425], ["Ga", 0.5, 0.3333, 0.4425], ["Ga", 0.6667, 0.6667, 0.4425], ["Ga", 0.8333, 1.0, 0.4425], ["Ga", 0.6667, 0.1667, 0.4425], ["Ga", 0.8333, 0.5, 0.4425], ["Ga", 0.0, 0.8333, 0.4425], ["Ga", 1.0, 0.3333, 0.4425], ["N", 0.0, 0.5, 0.4285], ["N", 0.1667, 0.8333, 0.4285], ["N", 0.0, 0.0, 0.4285], ["N", 0.1667, 0.3333, 0.4285], ["N", 0.3333, 0.6667, 0.4285], ["N", 0.3333, 0.1667, 0.4285], ["N", 0.5, 0.5, 0.4285], ["N", 0.6667, 0.8333, 0.4285], ["N", 0.5, 0.0, 0.4285], ["N", 0.6667, 0.3333, 0.4285], ["N", 0.8333, 0.6667, 0.4285], ["N", 0.8333, 0.1667, 0.4285], ["Ga", 0.0, 0.5, 0.3858], ["Ga", 0.1667, 0.8333, 0.3858], ["Ga", 0.0, 0.0, 0.3858], ["Ga", 0.1667, 0.3333, 0.3858], ["Ga", 0.3333, 0.6667, 0.3858], ["Ga", 0.3333, 0.1667, 0.3858], ["Ga", 0.5, 0.5, 0.3858], ["Ga", 0.6667, 0.8333, 0.3858], ["Ga", 0.5, 0.0, 0.3858], ["Ga", 0.6667, 0.3333, 0.3858], ["Ga", 0.8333, 0.6667, 0.3858], ["Ga", 0.8333, 0.1667, 0.3858], ["N", 0.1667, 0.6667, 0.3718], ["N", 0.3333, 1.0, 0.3718], ["N", 0.1667, 0.1667, 0.3718], ["N", 0.3333, 0.5, 0.3718], ["N", 0.5, 0.8333, 0.3718], ["N", 0.5, 0.3333, 0.3718], ["N", 0.6667, 0.6667, 0.3718], ["N", 0.8333, 1.0, 0.3718], ["N", 0.6667, 0.1667, 0.3718], ["N", 0.8333, 0.5, 0.3718], ["N", 0.0, 0.8333, 0.3718], ["N", 1.0, 0.3333, 0.3718], ["H", 0.3333, 1.0, 0.3495], ["H", 0.1667, 0.1667, 0.3495], ["H", 0.3333, 0.5, 0.3495], ["H", 0.5, 0.8333, 0.3495], ["H", 0.6667, 0.6667, 0.3495], ["H", 0.6667, 0.1667, 0.3495], ["H", 0.8333, 0.5, 0.3495], ["H", 0.0, 0.8333, 0.3495], ["H", 1.0, 0.3333, 0.3495], ["Ga", 0.0027, 0.5019, 0.0011], ["Ga", 0.1732, 0.835, 0.9995], ["Ga", 0.0009, 0.0065, 0.0011], ["Ga", 0.1727, 0.3322, 0.9989], ["Ga", 0.332, 0.6651, 0.0003], ["Ga", 0.3334, 0.1646, 0.9995], ["Ga", 0.5035, 0.5044, 0.9998], ["Ga", 0.6707, 0.8338, 0.0006], ["Ga", 0.5029, 0.0048, 0.0017], ["Ga", 0.6694, 0.3364, 0.0022], ["Ga", 0.835, 0.6641, 0.9996], ["Ga", 0.8286, 0.1675, 0.9993], ["N", 0.1688, 0.668, 0.015], ["N", 0.3338, 0.001, 0.015], ["N", 0.1701, 0.1678, 0.0148], ["N", 0.3357, 0.5009, 0.0142], ["N", 0.5015, 0.8331, 0.0126], ["N", 0.4987, 0.3348, 0.013], ["N", 0.6703, 0.6676, 0.0143], ["N", 0.8322, 0.0027, 0.0147], ["N", 0.6693, 0.17, 0.0159], ["N", 0.8377, 0.5029, 0.0154], ["N", 0.0025, 0.8359, 0.0116], ["N", 0.0026, 0.3319, 0.0119], ["Ga", 0.1671, 0.6671, 0.057], ["Ga", 0.333, 0.0002, 0.057], ["Ga", 0.1676, 0.1673, 0.0568], ["Ga", 0.3335, 0.4998, 0.0566], ["Ga", 0.5001, 0.8331, 0.0563], ["Ga", 0.4992, 0.3333, 0.0563], ["Ga", 0.6672, 0.6666, 0.0568], ["Ga", 0.8331, 0.0007, 0.0569], ["Ga", 0.6675, 0.167, 0.0575], ["Ga", 0.8342, 0.5007, 0.0573], ["Ga", 0.0006, 0.8335, 0.0558], ["Ga", 0.0004, 0.3327, 0.0558], ["N", 0.0, 0.5, 0.0707], ["N", 0.1667, 0.8333, 0.0707], ["N", 0.0, 0.0, 0.0707], ["N", 0.1667, 0.3333, 0.0707], ["N", 0.3333, 0.6667, 0.0707], ["N", 0.3333, 0.1667, 0.0707], ["N", 0.5, 0.5, 0.0707], ["N", 0.6667, 0.8333, 0.0707], ["N", 0.5, 0.0, 0.0707], ["N", 0.6667, 0.3333, 0.0707], ["N", 0.8333, 0.6667, 0.0707], ["N", 0.8333, 0.1667, 0.0707], ["Ga", 0.0, 0.5, 0.1134], ["Ga", 0.1667, 0.8333, 0.1134], ["Ga", 0.0, 0.0, 0.1134], ["Ga", 0.1667, 0.3333, 0.1134], ["Ga", 0.3333, 0.6667, 0.1134], ["Ga", 0.3333, 0.1667, 0.1134], ["Ga", 0.5, 0.5, 0.1134], ["Ga", 0.6667, 0.8333, 0.1134], ["Ga", 0.5, 0.0, 0.1134], ["Ga", 0.6667, 0.3333, 0.1134], ["Ga", 0.8333, 0.6667, 0.1134], ["Ga", 0.8333, 0.1667, 0.1134], ["N", 0.1667, 0.6667, 0.1274], ["N", 0.3333, 1.0, 0.1274], ["N", 0.1667, 0.1667, 0.1274], ["N", 0.3333, 0.5, 0.1274], ["N", 0.5, 0.8333, 0.1274], ["N", 0.5, 0.3333, 0.1274], ["N", 0.6667, 0.6667, 0.1274], ["N", 0.8333, 1.0, 0.1274], ["N", 0.6667, 0.1667, 0.1274], ["N", 0.8333, 0.5, 0.1274], ["N", 0.0, 0.8333, 0.1274], ["N", 1.0, 0.3333, 0.1274], ["Ga", 0.1667, 0.6667, 0.1701], ["Ga", 0.3333, 1.0, 0.1701], ["Ga", 0.1667, 0.1667, 0.1701], ["Ga", 0.3333, 0.5, 0.1701], ["Ga", 0.5, 0.8333, 0.1701], ["Ga", 0.5, 0.3333, 0.1701], ["Ga", 0.6667, 0.6667, 0.1701], ["Ga", 0.8333, 1.0, 0.1701], ["Ga", 0.6667, 0.1667, 0.1701], ["Ga", 0.8333, 0.5, 0.1701], ["Ga", 0.0, 0.8333, 0.1701], ["Ga", 1.0, 0.3333, 0.1701], ["N", 0.0, 0.5, 0.1841], ["N", 0.1667, 0.8333, 0.1841], ["N", 0.0, 0.0, 0.1841], ["N", 0.1667, 0.3333, 0.1841], ["N", 0.3333, 0.6667, 0.1841], ["N", 0.3333, 0.1667, 0.1841], ["N", 0.5, 0.5, 0.1841], ["N", 0.6667, 0.8333, 0.1841], ["N", 0.5, 0.0, 0.1841], ["N", 0.6667, 0.3333, 0.1841], ["N", 0.8333, 0.6667, 0.1841], ["N", 0.8333, 0.1667, 0.1841], ["Ga", 0.0, 0.5, 0.2268], ["Ga", 0.1667, 0.8333, 0.2268], ["Ga", 0.0, 0.0, 0.2268], ["Ga", 0.1667, 0.3333, 0.2268], ["Ga", 0.3333, 0.6667, 0.2268], ["Ga", 0.3333, 0.1667, 0.2268], ["Ga", 0.5, 0.5, 0.2268], ["Ga", 0.6667, 0.8333, 0.2268], ["Ga", 0.5, 0.0, 0.2268], ["Ga", 0.6667, 0.3333, 0.2268], ["Ga", 0.8333, 0.6667, 0.2268], ["Ga", 0.8333, 0.1667, 0.2268], ["N", 0.1667, 0.6667, 0.2408], ["N", 0.3333, 1.0, 0.2408], ["N", 0.1667, 0.1667, 0.2408], ["N", 0.3333, 0.5, 0.2408], ["N", 0.5, 0.8333, 0.2408], ["N", 0.5, 0.3333, 0.2408], ["N", 0.6667, 0.6667, 0.2408], ["N", 0.8333, 1.0, 0.2408], ["N", 0.6667, 0.1667, 0.2408], ["N", 0.8333, 0.5, 0.2408], ["N", 0.0, 0.8333, 0.2408], ["N", 1.0, 0.3333, 0.2408], ["H", 0.3333, 1.0, 0.2631], ["H", 0.1667, 0.1667, 0.2631], ["H", 0.3333, 0.5, 0.2631], ["H", 0.5, 0.8333, 0.2631], ["H", 0.6667, 0.6667, 0.2631], ["H", 0.6667, 0.1667, 0.2631], ["H", 0.8333, 0.5, 0.2631], ["H", 0.0, 0.8333, 0.2631], ["H", 1.0, 0.3333, 0.2631], ["Al", 0.2699, 0.8029, 0.8434], ["O", 0.2986, 0.8816, 0.6447], ["O", 0.8405, 0.0085, 0.9089], ["O", 0.6927, 0.684, 0.9067], ["Al", 0.8873, 0.5143, 0.7492], ["Al", 0.3739, 0.6894, 0.8906], ["Al", 0.4645, 0.0024, 0.8866], ["O", 0.7424, 0.8421, 0.6503], ["O", 0.0028, 0.125, 0.8584], ["Al", 0.2738, 0.8895, 0.6818], ["O", 0.7455, 0.3382, 0.6455], ["O", 0.7443, 0.5553, 0.7559], ["O", 0.587, 0.0357, 0.6569], ["O", 0.6088, 0.1407, 0.7153], ["O", 0.2522, 0.8044, 0.8032], ["Ga", 0.4637, 0.3462, 0.6758], ["O", 0.3206, 0.6889, 0.7511], ["Al", 0.0716, 0.2412, 0.8307], ["Al", 0.9889, 0.2438, 0.6767], ["Al", 0.8208, 0.5204, 0.8309], ["O", 0.3118, 0.6691, 0.8539], ["O", 0.7471, 0.6151, 0.8475], ["O", 0.1207, 0.4201, 0.6952], ["O", 0.7349, 0.8684, 0.8589], ["O", 0.9607, 0.8655, 0.8762], ["O", 0.7016, 0.1198, 0.8744], ["O", 0.9855, 0.6443, 0.9133], ["O", 0.9987, 0.0716, 0.9634], ["O", 0.8402, 0.6484, 0.6525], ["Al", 0.1674, 0.6654, 0.9433], ["O", 0.0909, 0.988, 0.9195], ["O", 0.3853, 0.8752, 0.7062], ["O", 0.0397, 0.1346, 0.6981], ["O", 0.4424, 0.303, 0.7644], ["Ga", 0.0747, 0.7458, 0.7888], ["O", 0.3456, 0.1961, 0.6514], ["O", 0.9277, 0.8299, 0.7014], ["O", 0.2234, 0.0091, 0.6957], ["O", 0.6648, 0.6823, 0.7975], ["O", 0.5182, 0.8654, 0.8952], ["Al", 0.6972, 0.959, 0.6702], ["O", 0.8494, 0.2689, 0.694], ["O", 0.8272, 0.9759, 0.7998], ["O", 0.9721, 0.2977, 0.812], ["O", 0.4079, 0.4363, 0.8113], ["Al", 0.7678, 0.1428, 0.7217], ["O", 0.7537, 0.339, 0.764], ["O", 0.5098, 0.0492, 0.9635], ["O", 0.6512, 0.4224, 0.8117], ["O", 0.2149, 0.6574, 0.9071], ["Al", 0.6237, 0.3875, 0.7736], ["O", 0.7967, 0.8671, 0.7488], ["O", 0.2969, 0.6244, 0.9602], ["O", 0.2822, 0.5833, 0.7997], ["Al", 0.1957, 0.5186, 0.7661], ["O", 0.2285, 0.3354, 0.9598], ["O", 0.0114, 0.5332, 0.9613], ["O", 0.0291, 0.4059, 0.8894], ["O", 0.9954, 0.5106, 0.6528], ["O", 0.4068, 0.964, 0.8512], ["Al", 0.4477, 0.627, 0.6725], ["O", 0.8158, 0.1326, 0.7574], ["Ga", 0.8325, 0.3001, 0.8815], ["Ga", 0.0076, 0.0198, 0.7871], ["O", 0.4888, 0.5078, 0.6551], ["Ga", 0.3526, 0.0118, 0.9406], ["Al", 0.4488, 0.7631, 0.7202], ["Al", 0.8331, 0.0135, 0.9467], ["O", 0.2999, 0.6201, 0.6546], ["Al", 0.343, 0.5425, 0.8323], ["O", 0.5131, 0.5537, 0.9593], ["O", 0.6297, 0.3682, 0.6862], ["O", 0.2363, 0.3867, 0.7562], ["Al", 0.927, 0.9795, 0.721], ["Ga", 0.8038, 0.7293, 0.7715], ["O", 0.2133, 0.3869, 0.8492], ["Al", 0.5879, 0.5409, 0.8237], ["Ga", 0.6627, 0.2118, 0.6767], ["O", 0.0192, 0.4562, 0.7571], ["O", 0.7841, 0.006, 0.7049], ["O", 0.522, 0.1284, 0.9147], ["Ga", 0.2527, 0.3971, 0.716], ["O", 0.2873, 0.9263, 0.9046], ["O", 0.8839, 0.5413, 0.7077], ["O", 0.8022, 0.6312, 0.9594], ["Al", 0.7087, 0.9485, 0.7697], ["Al", 0.1407, 0.5698, 0.6756], ["O", 0.2966, 0.1294, 0.9594], ["O", 0.3523, 0.0281, 0.7518], ["Al", 0.1599, 0.148, 0.9415], ["Al", 0.3151, 0.3218, 0.7836], ["Al", 0.471, 0.0028, 0.7331], ["O", 0.5566, 0.8604, 0.797], ["O", 0.2152, 0.8299, 0.9603], ["Al", 0.0075, 0.0411, 0.8904], ["O", 0.9777, 0.841, 0.7921], ["Al", 0.3772, 0.7623, 0.7872], ["Al", 0.8806, 0.8191, 0.6641], ["O", 0.1368, 0.2733, 0.652], ["O", 0.7814, 0.1339, 0.9588], ["Ga", 0.2636, 0.1036, 0.7329], ["O", 0.5211, 0.6395, 0.8431], ["O", 0.3451, 0.5212, 0.9061], ["O", 0.9363, 0.5764, 0.8011], ["O", 0.5515, 0.7966, 0.6852], ["Al", 0.7009, 0.9666, 0.8839], ["O", 0.3212, 0.2798, 0.7051], ["O", 0.397, 0.5788, 0.7091], ["O", 0.7176, 0.8405, 0.9605], ["Al", 0.0034, 0.7226, 0.7117], ["Al", 0.0473, 0.5778, 0.8832], ["Ga", 0.8881, 0.2984, 0.7797], ["O", 0.0332, 0.9661, 0.6494], ["Al", 0.7811, 0.7438, 0.8741], ["Al", 0.344, 0.5036, 0.9448], ["O", 0.5625, 0.9121, 0.7443], ["Al", 0.6584, 0.1959, 0.9417], ["O", 0.0794, 0.0461, 0.7473], ["O", 0.8524, 0.1209, 0.6515], ["Ga", 0.8493, 0.5015, 0.9403], ["Ga", 0.1681, 0.125, 0.6716], ["Ga", 0.6615, 0.8165, 0.8227], ["O", 0.109, 0.7351, 0.8617], ["Ga", 0.0919, 0.8402, 0.8974], ["Al", 0.8236, 0.4886, 0.6708], ["O", 0.6926, 0.3464, 0.9632], ["O", 0.7877, 0.3378, 0.9177], ["O", 0.1382, 0.2166, 0.908], ["O", 0.1329, 0.7195, 0.6895], ["O", 0.8788, 0.4617, 0.8602], ["O", 0.153, 0.1873, 0.8015], ["Al", 0.6827, 0.6767, 0.9434], ["O", 0.0275, 0.7055, 0.7488], ["Ga", 0.1748, 0.372, 0.8886]]}, "structure_after_r2scan": {"lattice_angstrom": [[9.567, 5.524, 0.0], [-9.567, 5.524, 0.0], [0.0, 0.0, 45.803]], "sites_fractional": [["Ga", 0.9973, 0.4987, 0.6126], ["Ga", 0.1782, 0.8399, 0.6123], ["Ga", 0.0056, 0.9991, 0.6109], ["Ga", 0.1627, 0.3248, 0.6139], ["Ga", 0.3251, 0.6613, 0.6137], ["Ga", 0.3376, 0.1693, 0.6117], ["Ga", 0.4991, 0.5004, 0.6129], ["Ga", 0.6779, 0.8328, 0.6111], ["Ga", 0.5008, 0.9987, 0.617], ["Ga", 0.6734, 0.3292, 0.6089], ["Ga", 0.836, 0.6602, 0.6109], ["Ga", 0.834, 0.1613, 0.6132], ["N", 0.1658, 0.6655, 0.5985], ["N", 0.3448, 0.0085, 0.5977], ["N", 0.1701, 0.1653, 0.5976], ["N", 0.3304, 0.496, 0.5996], ["N", 0.5014, 0.8291, 0.6022], ["N", 0.5062, 0.3377, 0.5992], ["N", 0.6679, 0.6622, 0.5985], ["N", 0.8394, 0.9986, 0.597], ["N", 0.6668, 0.1578, 0.5979], ["N", 0.8365, 0.4995, 0.5964], ["N", 0.004, 0.829, 0.5984], ["N", 0.9997, 0.3324, 0.5995], ["Ga", 0.1662, 0.6664, 0.5561], ["Ga", 0.3359, 0.0018, 0.5558], ["Ga", 0.1671, 0.1668, 0.5556], ["Ga", 0.3322, 0.4991, 0.5565], ["Ga", 0.4997, 0.8337, 0.5573], ["Ga", 0.5004, 0.334, 0.556], ["Ga", 0.6666, 0.6658, 0.5557], ["Ga", 0.8345, 0.0007, 0.5553], ["Ga", 0.6662, 0.1639, 0.556], ["Ga", 0.8346, 0.5005, 0.5547], ["Ga", 0.001, 0.8329, 0.5559], ["Ga", 0.9997, 0.3331, 0.5566], ["N", 0.0, 0.5, 0.5419], ["N", 0.1667, 0.8333, 0.5419], ["N", 0.0, 0.0, 0.5419], ["N", 0.1667, 0.3333, 0.5419], ["N", 0.3333, 0.6667, 0.5419], ["N", 0.3333, 0.1667, 0.5419], ["N", 0.5, 0.5, 0.5419], ["N", 0.6667, 0.8333, 0.5419], ["N", 0.5, 0.0, 0.5419], ["N", 0.6667, 0.3333, 0.5419], ["N", 0.8333, 0.6667, 0.5419], ["N", 0.8333, 0.1667, 0.5419], ["Ga", 0.0, 0.5, 0.4992], ["Ga", 0.1667, 0.8333, 0.4992], ["Ga", 0.0, 0.0, 0.4992], ["Ga", 0.1667, 0.3333, 0.4992], ["Ga", 0.3333, 0.6667, 0.4992], ["Ga", 0.3333, 0.1667, 0.4992], ["Ga", 0.5, 0.5, 0.4992], ["Ga", 0.6667, 0.8333, 0.4992], ["Ga", 0.5, 0.0, 0.4992], ["Ga", 0.6667, 0.3333, 0.4992], ["Ga", 0.8333, 0.6667, 0.4992], ["Ga", 0.8333, 0.1667, 0.4992], ["N", 0.1667, 0.6667, 0.4852], ["N", 0.3333, 1.0, 0.4852], ["N", 0.1667, 0.1667, 0.4852], ["N", 0.3333, 0.5, 0.4852], ["N", 0.5, 0.8333, 0.4852], ["N", 0.5, 0.3333, 0.4852], ["N", 0.6667, 0.6667, 0.4852], ["N", 0.8333, 1.0, 0.4852], ["N", 0.6667, 0.1667, 0.4852], ["N", 0.8333, 0.5, 0.4852], ["N", 0.0, 0.8333, 0.4852], ["N", 1.0, 0.3333, 0.4852], ["Ga", 0.1667, 0.6667, 0.4425], ["Ga", 0.3333, 1.0, 0.4425], ["Ga", 0.1667, 0.1667, 0.4425], ["Ga", 0.3333, 0.5, 0.4425], ["Ga", 0.5, 0.8333, 0.4425], ["Ga", 0.5, 0.3333, 0.4425], ["Ga", 0.6667, 0.6667, 0.4425], ["Ga", 0.8333, 1.0, 0.4425], ["Ga", 0.6667, 0.1667, 0.4425], ["Ga", 0.8333, 0.5, 0.4425], ["Ga", 0.0, 0.8333, 0.4425], ["Ga", 1.0, 0.3333, 0.4425], ["N", 0.0, 0.5, 0.4285], ["N", 0.1667, 0.8333, 0.4285], ["N", 0.0, 0.0, 0.4285], ["N", 0.1667, 0.3333, 0.4285], ["N", 0.3333, 0.6667, 0.4285], ["N", 0.3333, 0.1667, 0.4285], ["N", 0.5, 0.5, 0.4285], ["N", 0.6667, 0.8333, 0.4285], ["N", 0.5, 0.0, 0.4285], ["N", 0.6667, 0.3333, 0.4285], ["N", 0.8333, 0.6667, 0.4285], ["N", 0.8333, 0.1667, 0.4285], ["Ga", 0.0, 0.5, 0.3858], ["Ga", 0.1667, 0.8333, 0.3858], ["Ga", 0.0, 0.0, 0.3858], ["Ga", 0.1667, 0.3333, 0.3858], ["Ga", 0.3333, 0.6667, 0.3858], ["Ga", 0.3333, 0.1667, 0.3858], ["Ga", 0.5, 0.5, 0.3858], ["Ga", 0.6667, 0.8333, 0.3858], ["Ga", 0.5, 0.0, 0.3858], ["Ga", 0.6667, 0.3333, 0.3858], ["Ga", 0.8333, 0.6667, 0.3858], ["Ga", 0.8333, 0.1667, 0.3858], ["N", 0.1667, 0.6667, 0.3718], ["N", 0.3333, 1.0, 0.3718], ["N", 0.1667, 0.1667, 0.3718], ["N", 0.3333, 0.5, 0.3718], ["N", 0.5, 0.8333, 0.3718], ["N", 0.5, 0.3333, 0.3718], ["N", 0.6667, 0.6667, 0.3718], ["N", 0.8333, 1.0, 0.3718], ["N", 0.6667, 0.1667, 0.3718], ["N", 0.8333, 0.5, 0.3718], ["N", 0.0, 0.8333, 0.3718], ["N", 1.0, 0.3333, 0.3718], ["H", 0.3333, 1.0, 0.3495], ["H", 0.1667, 0.1667, 0.3495], ["H", 0.3333, 0.5, 0.3495], ["H", 0.5, 0.8333, 0.3495], ["H", 0.6667, 0.6667, 0.3495], ["H", 0.6667, 0.1667, 0.3495], ["H", 0.8333, 0.5, 0.3495], ["H", 0.0, 0.8333, 0.3495], ["H", 1.0, 0.3333, 0.3495], ["Ga", 0.9979, 0.5022, 0.0008], ["Ga", 0.1685, 0.8351, 0.9997], ["Ga", 0.9961, 0.0069, 0.001], ["Ga", 0.1682, 0.3322, 0.9989], ["Ga", 0.3275, 0.665, 0.0002], ["Ga", 0.3279, 0.1641, 0.9992], ["Ga", 0.4983, 0.5042, 0.9997], ["Ga", 0.6663, 0.8339, 0.001], ["Ga", 0.4983, 0.0054, 0.0015], ["Ga", 0.6648, 0.3362, 0.0023], ["Ga", 0.8298, 0.6639, 0.9995], ["Ga", 0.8239, 0.1674, 0.9993], ["N", 0.1646, 0.6678, 0.0149], ["N", 0.3294, 0.0012, 0.015], ["N", 0.1656, 0.1679, 0.0147], ["N", 0.3315, 0.5009, 0.0142], ["N", 0.4972, 0.8335, 0.0126], ["N", 0.4938, 0.3347, 0.0129], ["N", 0.6655, 0.6672, 0.0144], ["N", 0.8279, 0.0028, 0.0149], ["N", 0.6649, 0.17, 0.0159], ["N", 0.8335, 0.5031, 0.0153], ["N", 0.9979, 0.836, 0.0116], ["N", 0.9985, 0.3324, 0.0118], ["Ga", 0.1666, 0.667, 0.0569], ["Ga", 0.3326, 0.0004, 0.0569], ["Ga", 0.1672, 0.1673, 0.0567], ["Ga", 0.333, 0.4999, 0.0565], ["Ga", 0.4995, 0.8332, 0.0562], ["Ga", 0.4984, 0.3333, 0.0562], ["Ga", 0.6666, 0.6664, 0.0567], ["Ga", 0.8326, 0.0008, 0.0569], ["Ga", 0.667, 0.167, 0.0574], ["Ga", 0.8338, 0.5008, 0.0572], ["Ga", 0.9999, 0.8336, 0.0557], ["Ga", 0.9999, 0.3328, 0.0557], ["N", 0.0, 0.5, 0.0707], ["N", 0.1667, 0.8333, 0.0707], ["N", 0.0, 0.0, 0.0707], ["N", 0.1667, 0.3333, 0.0707], ["N", 0.3333, 0.6667, 0.0707], ["N", 0.3333, 0.1667, 0.0707], ["N", 0.5, 0.5, 0.0707], ["N", 0.6667, 0.8333, 0.0707], ["N", 0.5, 0.0, 0.0707], ["N", 0.6667, 0.3333, 0.0707], ["N", 0.8333, 0.6667, 0.0707], ["N", 0.8333, 0.1667, 0.0707], ["Ga", 0.0, 0.5, 0.1134], ["Ga", 0.1667, 0.8333, 0.1134], ["Ga", 0.0, 0.0, 0.1134], ["Ga", 0.1667, 0.3333, 0.1134], ["Ga", 0.3333, 0.6667, 0.1134], ["Ga", 0.3333, 0.1667, 0.1134], ["Ga", 0.5, 0.5, 0.1134], ["Ga", 0.6667, 0.8333, 0.1134], ["Ga", 0.5, 0.0, 0.1134], ["Ga", 0.6667, 0.3333, 0.1134], ["Ga", 0.8333, 0.6667, 0.1134], ["Ga", 0.8333, 0.1667, 0.1134], ["N", 0.1667, 0.6667, 0.1274], ["N", 0.3333, 1.0, 0.1274], ["N", 0.1667, 0.1667, 0.1274], ["N", 0.3333, 0.5, 0.1274], ["N", 0.5, 0.8333, 0.1274], ["N", 0.5, 0.3333, 0.1274], ["N", 0.6667, 0.6667, 0.1274], ["N", 0.8333, 1.0, 0.1274], ["N", 0.6667, 0.1667, 0.1274], ["N", 0.8333, 0.5, 0.1274], ["N", 0.0, 0.8333, 0.1274], ["N", 1.0, 0.3333, 0.1274], ["Ga", 0.1667, 0.6667, 0.1701], ["Ga", 0.3333, 1.0, 0.1701], ["Ga", 0.1667, 0.1667, 0.1701], ["Ga", 0.3333, 0.5, 0.1701], ["Ga", 0.5, 0.8333, 0.1701], ["Ga", 0.5, 0.3333, 0.1701], ["Ga", 0.6667, 0.6667, 0.1701], ["Ga", 0.8333, 1.0, 0.1701], ["Ga", 0.6667, 0.1667, 0.1701], ["Ga", 0.8333, 0.5, 0.1701], ["Ga", 0.0, 0.8333, 0.1701], ["Ga", 1.0, 0.3333, 0.1701], ["N", 0.0, 0.5, 0.1841], ["N", 0.1667, 0.8333, 0.1841], ["N", 0.0, 0.0, 0.1841], ["N", 0.1667, 0.3333, 0.1841], ["N", 0.3333, 0.6667, 0.1841], ["N", 0.3333, 0.1667, 0.1841], ["N", 0.5, 0.5, 0.1841], ["N", 0.6667, 0.8333, 0.1841], ["N", 0.5, 0.0, 0.1841], ["N", 0.6667, 0.3333, 0.1841], ["N", 0.8333, 0.6667, 0.1841], ["N", 0.8333, 0.1667, 0.1841], ["Ga", 0.0, 0.5, 0.2268], ["Ga", 0.1667, 0.8333, 0.2268], ["Ga", 0.0, 0.0, 0.2268], ["Ga", 0.1667, 0.3333, 0.2268], ["Ga", 0.3333, 0.6667, 0.2268], ["Ga", 0.3333, 0.1667, 0.2268], ["Ga", 0.5, 0.5, 0.2268], ["Ga", 0.6667, 0.8333, 0.2268], ["Ga", 0.5, 0.0, 0.2268], ["Ga", 0.6667, 0.3333, 0.2268], ["Ga", 0.8333, 0.6667, 0.2268], ["Ga", 0.8333, 0.1667, 0.2268], ["N", 0.1667, 0.6667, 0.2408], ["N", 0.3333, 1.0, 0.2408], ["N", 0.1667, 0.1667, 0.2408], ["N", 0.3333, 0.5, 0.2408], ["N", 0.5, 0.8333, 0.2408], ["N", 0.5, 0.3333, 0.2408], ["N", 0.6667, 0.6667, 0.2408], ["N", 0.8333, 1.0, 0.2408], ["N", 0.6667, 0.1667, 0.2408], ["N", 0.8333, 0.5, 0.2408], ["N", 0.0, 0.8333, 0.2408], ["N", 1.0, 0.3333, 0.2408], ["H", 0.3333, 1.0, 0.2631], ["H", 0.1667, 0.1667, 0.2631], ["H", 0.3333, 0.5, 0.2631], ["H", 0.5, 0.8333, 0.2631], ["H", 0.6667, 0.6667, 0.2631], ["H", 0.6667, 0.1667, 0.2631], ["H", 0.8333, 0.5, 0.2631], ["H", 0.0, 0.8333, 0.2631], ["H", 1.0, 0.3333, 0.2631], ["Al", 0.2504, 0.8037, 0.8435], ["O", 0.2688, 0.8758, 0.6468], ["O", 0.8226, 0.0068, 0.9091], ["O", 0.6773, 0.6826, 0.9068], ["Al", 0.8599, 0.5099, 0.7503], ["Al", 0.3549, 0.6879, 0.8901], ["Al", 0.4495, 0.0032, 0.8863], ["O", 0.7345, 0.8431, 0.6506], ["O", 0.9808, 0.1252, 0.8592], ["Al", 0.2546, 0.889, 0.6836], ["O", 0.7366, 0.3396, 0.6459], ["O", 0.7136, 0.5475, 0.756], ["O", 0.5771, 0.0353, 0.6561], ["O", 0.5962, 0.1385, 0.7149], ["O", 0.2274, 0.8027, 0.8037], ["Ga", 0.4544, 0.3495, 0.676], ["O", 0.2996, 0.6888, 0.7505], ["Al", 0.0453, 0.2398, 0.8311], ["Al", 0.979, 0.245, 0.677], ["Al", 0.7905, 0.5134, 0.8309], ["O", 0.2903, 0.6689, 0.8537], ["O", 0.7212, 0.6113, 0.8474], ["O", 0.1076, 0.4222, 0.6951], ["O", 0.7125, 0.8642, 0.859], ["O", 0.941, 0.8645, 0.8763], ["O", 0.6819, 0.117, 0.8743], ["O", 0.9643, 0.6426, 0.9126], ["O", 0.9883, 0.0717, 0.9636], ["O", 0.8329, 0.6503, 0.6528], ["Al", 0.1599, 0.6656, 0.9436], ["O", 0.0757, 0.9888, 0.9192], ["O", 0.3735, 0.8756, 0.7057], ["O", 0.0298, 0.1378, 0.699], ["O", 0.4041, 0.2856, 0.7634], ["Ga", 0.0479, 0.7419, 0.7906], ["O", 0.3386, 0.1977, 0.6518], ["O", 0.9164, 0.8309, 0.7021], ["O", 0.217, 0.0163, 0.6984], ["O", 0.6414, 0.6818, 0.7972], ["O", 0.4996, 0.8636, 0.8952], ["Al", 0.6869, 0.9588, 0.6706], ["O", 0.8379, 0.2692, 0.6939], ["O", 0.8029, 0.9748, 0.8008], ["O", 0.9414, 0.295, 0.8138], ["O", 0.3832, 0.4359, 0.8098], ["Al", 0.7565, 0.1436, 0.7216], ["O", 0.7266, 0.3337, 0.7647], ["O", 0.4996, 0.0501, 0.9636], ["O", 0.621, 0.4175, 0.8114], ["O", 0.1971, 0.6558, 0.9071], ["Al", 0.5935, 0.3785, 0.7734], ["O", 0.7884, 0.8723, 0.7499], ["O", 0.2886, 0.624, 0.9602], ["O", 0.2559, 0.5826, 0.7992], ["Al", 0.1725, 0.5189, 0.7653], ["O", 0.2192, 0.3356, 0.9595], ["O", 0.002, 0.5348, 0.961], ["O", 0.0114, 0.4065, 0.8881], ["O", 0.9876, 0.5154, 0.653], ["O", 0.388, 0.9647, 0.8512], ["Al", 0.4385, 0.6282, 0.6728], ["O", 0.7977, 0.1322, 0.7578], ["Ga", 0.8146, 0.2985, 0.8807], ["Ga", 0.9816, 0.0158, 0.7873], ["O", 0.483, 0.5121, 0.655], ["Ga", 0.3415, 0.0118, 0.9403], ["Al", 0.4327, 0.7612, 0.72], ["Al", 0.8221, 0.0131, 0.9468], ["O", 0.2903, 0.6206, 0.6546], ["Al", 0.3184, 0.5412, 0.8315], ["O", 0.503, 0.5532, 0.9592], ["O", 0.6188, 0.3686, 0.6862], ["O", 0.2131, 0.3866, 0.7558], ["Al", 0.9184, 0.982, 0.7217], ["Ga", 0.7818, 0.7243, 0.7717], ["O", 0.1916, 0.3854, 0.8488], ["Al", 0.5617, 0.5387, 0.8232], ["Ga", 0.6504, 0.211, 0.6766], ["O", 0.994, 0.4537, 0.7579], ["O", 0.7742, 0.0074, 0.7052], ["O", 0.5085, 0.1283, 0.9147], ["Ga", 0.2385, 0.3973, 0.7157], ["O", 0.2717, 0.9267, 0.9046], ["O", 0.865, 0.5394, 0.7085], ["O", 0.7915, 0.6307, 0.9596], ["Al", 0.6897, 0.9469, 0.77], ["Al", 0.1317, 0.5741, 0.676], ["O", 0.2837, 0.1276, 0.9593], ["O", 0.3423, 0.0195, 0.7535], ["Al", 0.1479, 0.1489, 0.9412], ["Al", 0.284, 0.317, 0.7834], ["Al", 0.4594, 0.0003, 0.7329], ["O", 0.532, 0.8591, 0.797], ["O", 0.2068, 0.8295, 0.9604], ["Al", 0.9896, 0.0405, 0.8904], ["O", 0.9526, 0.8382, 0.7938], ["Al", 0.3527, 0.7626, 0.7868], ["Al", 0.8728, 0.8211, 0.6647], ["O", 0.1277, 0.2735, 0.6524], ["O", 0.7708, 0.1329, 0.9592], ["Ga", 0.2589, 0.1073, 0.7369], ["O", 0.4956, 0.6367, 0.8427], ["O", 0.3293, 0.5212, 0.9056], ["O", 0.9059, 0.5708, 0.8012], ["O", 0.5411, 0.7976, 0.6854], ["Al", 0.6834, 0.9653, 0.8839], ["O", 0.3109, 0.2867, 0.7039], ["O", 0.3833, 0.5798, 0.7092], ["O", 0.7086, 0.8401, 0.9607], ["Al", 0.9851, 0.7188, 0.7132], ["Al", 0.0264, 0.5771, 0.8828], ["Ga", 0.863, 0.2958, 0.7806], ["O", 0.0256, 0.9689, 0.6504], ["Al", 0.7617, 0.7418, 0.8739], ["Al", 0.3342, 0.503, 0.9442], ["O", 0.5488, 0.9078, 0.7438], ["Al", 0.647, 0.1953, 0.9416], ["O", 0.069, 0.0473, 0.7486], ["O", 0.8435, 0.1217, 0.6518], ["Ga", 0.8377, 0.5005, 0.9399], ["Ga", 0.1625, 0.1289, 0.6735], ["Ga", 0.637, 0.8143, 0.8227], ["O", 0.0898, 0.7357, 0.8619], ["Ga", 0.0745, 0.84, 0.8973], ["Al", 0.8121, 0.4885, 0.6713], ["O", 0.6839, 0.3459, 0.9633], ["O", 0.7754, 0.3351, 0.9176], ["O", 0.1206, 0.2175, 0.9082], ["O", 0.1182, 0.717, 0.6923], ["O", 0.854, 0.4603, 0.8603], ["O", 0.1238, 0.1869, 0.8016], ["Al", 0.6726, 0.6765, 0.9435], ["O", 0.9983, 0.7021, 0.7506], ["Ga", 0.1564, 0.3714, 0.8882]]}, "definitions": "The barrier for holes is the channel's valence edge less the insulator's, and that for electrons is the insulator's conduction edge less the channel's. By our own rule, the glass's valence edge passes over one filled level for every 20 anions, which in oxides usually puts it 0.2 to 0.7 eV under the highest, and with nitrogen can put it further. Its conduction edge passes over up to as many empty levels that are spread over fewer than ten atoms.", "run_times": ["r²SCAN and HSE06 on the channel's crystal (4 atoms): 11 s on 16 vCPUs (Intel Xeon).", "melt, quench and vibrations of the glass with PET-MAD, 6 runs (125 atoms): 1,809 to 3,033 s each on 4 vCPUs (AMD EPYC, Intel Xeon).", "r²SCAN relaxation of the glass in the DFT code, 6 runs (125 atoms): 130 to 569 s each on 16 vCPUs (AMD EPYC).", "levels of the glass in the DFT code, once with HSE06 and twice with dielectric-dependent PBE0, 6 runs (125 atoms): 205 to 572 s each on 16 vCPUs (AMD EPYC, Intel Xeon).", "melt and quench of the insulator on the channel with PET-MAD, 10 runs (302 atoms): 811 to 1,834 s each on 16 vCPUs (AMD EPYC, Intel Xeon).", "r²SCAN relaxation of the stack in the DFT code, 10 runs (392 atoms): 321 to 661 s each on 16 vCPUs (AMD EPYC, Intel Xeon)."]}